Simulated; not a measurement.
{"formula": "Ag2PbRuBr8", "space_group": "P2/m", "property": "band gap", "method": {"name": "HSE06, without phonons or spin–orbit coupling", "program": "dft", "known_error": "In our one test on a magnet of a 4d or 5d metal HSE06's gap was about 2 eV wider than the measured one, and in 44 magnetic insulators of 3d metals it missed by 0.7 eV on average."}, "notes": ["Whether the gap is direct is judged in the zone of the magnetic cell, which is twice as large as the crystal's primitive cell and folds its bands.", "Spin–orbit coupling, which is left out, may narrow or close this gap.", "In our tests on 186 insulators with lead, it took 0.3 eV off the gap in the median, and up to 1.4.", "HSE06 with spin–orbit coupling isn't set up here for magnets.", "The remaining notes are on the crystal's structure and ground state.", "Without a U, r²SCAN+rVV10 can turn an insulating oxide or halide with moments into a metal.", "The magnetic orders were compared without spin–orbit coupling, which is strong on Ru, and can change which is lowest.", "r²SCAN+rVV10 can give a metal moments that are too large, or that the real one lacks, and can choose the wrong order."], "values": {"band_gap_eV": 0.47, "gap_type": "direct", "least_direct_gap_eV": 0.47, "band_gap_with_spin_orbit_eV": null}, "structure": {"cell": {"a": 6.341, "b": 8.273, "c": 6.867, "beta": 110.74}, "sites": [["Ag", "2i", 0, 0.2415, 0], ["Pb", "1c", 0, 0, 0.5], ["Ru", "1f", 0, 0.5, 0.5], ["Br", "2m", 0.2762, 0, 0.2243], ["Br", "2n", 0.215, 0.5, 0.2625], ["Br", "4o", 0.2614, 0.2902, 0.7222]], "relaxed_in": "r²SCAN+rVV10", "starting_structure": "a calculated one from the Alexandria database"}, "ground_state": {"method": "r²SCAN+rVV10", "program": "dft", "energy_above_hull_meV_per_atom": 18, "band_gap_eV": 0.0, "band_gap_with_spin_orbit_eV": 0.0, "magnetic_order": "antiferromagnetic"}, "run_times": {"this_property": ["HSE06 single point with band energies, 3 runs (24 atoms, 24 k-points, spin-polarised): from 3.3 min to 5.0 min (both of those: bands at 8 k-points) on 32 vCPUs (Intel Xeon), summing to 12 min.", "PBEsol+U single point, 6 runs (24 atoms, 4 k-points, spin-polarised): 20 to 22 s each on 4 vCPUs (Intel Xeon), summing to 2.1 min.", "PBEsol+U search for the lowest filling of the orbitals (24 atoms, 4 k-points, spin-polarised, light settings): 8.4 min on 4 vCPUs (Intel Xeon).", "Together these used 6.9 vCPU-hours."]}}